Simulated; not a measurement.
{"formula": "Co5Ni", "space_group": "C2/m", "property": "magnetocrystalline anisotropy and orbital moments", "method": {"name": "r²SCAN with spin–orbit coupling, in the projected form, by second variation, summed by tetrahedra, without the spins' canting", "program": "dft", "known_error": "On 20 ferromagnetic metals in our tests, given their measured structures and orders, it had the measured easy direction for 16 and the anisotropy constant within a factor of two for 10, but another order can reverse its sign. r²SCAN has no unique form for spins that can tilt. On 60 random magnets with small cells, in the DFT code but with smearing, older PAW data and coarser k-meshes, the spin–orbit part in its multicollinear form, which we trust less, differed from the projected form's by a median of 21%, and had the other sign for 6."}, "notes": ["The anisotropy field is 2K/M, the magnetic hardness is √(K/μ₀M²), and the bound on the energy product is for a coercivity as large as that field.", "The anisotropy is for 0 K, and includes the dipolar energy. We haven't tested the orbital moments against measurements.", "An element's sites are numbered as they come in the structure.", "The remaining notes are on the crystal's structure and ground state.", "r²SCAN puts the magnetic metals Cr, Fe and Co too low in energy beside many of their compounds, so one that has been made can seem unstable, most of all where that element is among its competing phases.", "r²SCAN can give a metal moments that are too large, or that the real one lacks, and can choose the wrong order."], "values": {"anisotropy_constant_MJ_per_m3": 0.59, "anisotropy_energy_meV_per_magnetic_atom": 0.04, "easy_axis": "[1 0 −0.92]", "hard_axis": "b", "direction_is_clear_of_the_k_point_error": true, "anisotropy_field_T": 0.82, "magnetic_hardness_parameter": 0.48, "bound_on_the_energy_product_kJ_per_m3": 642, "spin_magnetisation_T": 1.8, "orbital_moments_μB": {"spins along [1 0 −0.92]": {"Co1": 0.077, "Co2": 0.08, "Co3": 0.078, "Ni": 0.043}, "spins along [0.48 0 1]": {"Co1": 0.079, "Co2": 0.076, "Co3": 0.077, "Ni": 0.045}}}, "structure": {"cell": {"a": 7.84, "b": 3.505, "c": 4.949, "beta": 108.5}, "sites": [["Co", "2a", 0, 0, 0], ["Co", "4i", 0.3332, 0, 0.1676], ["Co", "4i", 0.3334, 0, 0.6669], ["Ni", "2c", 0, 0, 0.5]], "relaxed_in": "r²SCAN", "starting_structure": "a calculated one from the Alexandria database"}, "ground_state": {"method": "r²SCAN", "program": "dft", "energy_above_hull_meV_per_atom": 24, "magnetic_order": "ferromagnetic"}, "notes_on_the_results": {"notes": ["Spin–orbit coupling is added to the collinear state by second variation. In r²SCAN the spin moments within atomic spheres are Co1 1.98, Co2 1.94, Co3 1.99, Ni 0.76 μB. The magnetic atoms are taken to be those of Co1, Co2, Co3 and Ni.", "The easiest direction is [1 0 −0.92]. Spins along [0.48 0 1] cost 0.0396 meV per magnetic atom more, and along b, the hardest, 0.0446. The barrier between the first two is K = 0.59 MJ/m³, to within about 0.05 from the k-points and how they are summed.", "In meV per magnetic atom, the energy along [0.48 0 1] less that along [1 0 −0.92] is made of +0.0330 from spin–orbit coupling in second variation with smearing, +0.0067 from removing the smearing and +0.0000 from the dipolar fields between the atoms (without a sample's shape). Half the change in each element's spin–orbit energy is Co +0.0336, Ni −0.0010. That splits what two elements cause together equally between them, and would add up to the first part if second order were exact.", "Orbital moments are means over a site's atoms, projected on orthogonalised (Löwdin) atomic orbitals, in second variation, and positive where parallel to the atom's spin.", "The dipolar part is summed over the spin density of the run without spin–orbit coupling. It leaves out each atom's field on itself, taking an atom to be all the points that lie nearest to it.", "In its projected form, r²SCAN sees the spin density only along the direction that is being tested, so a tilt of the spins away from that direction has no exchange field. Symmetry lets the spins cant when they lie along some of these directions. The projected form leaves out the energy of that canting, which can exceed the whole anisotropy, and reverse its sign.", "The finest k-mesh has 4,608 points. The directions' energies are summed on it by tetrahedra, which have no smearing but converge more slowly with the k-mesh. The density, the spin and orbital moments and the elements' shares have a Gaussian smearing of 0.1 eV. The PAW data and the cutoff, of 561 eV, are the defaults of the DFT code."]}, "run_times": {"this_property": ["r²SCAN single point (6 atoms, 576 k-points, spin-polarised): 34 s on 4 vCPUs (Intel Xeon).", "NumPy and SciPy, dipolar sum over the spin density: 3 s on 4 vCPUs (Intel Xeon).", "r²SCAN single point with force-theorem magnetic anisotropy, continued from the converged state (6 atoms, 576 k-points, 4,608-point k-mesh for the non-self-consistent bands, spin-polarised): 6.6 min on 4 vCPUs (Intel Xeon).", "Together these used 29 vCPU-minutes."]}}